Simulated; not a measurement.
{"formula": "La2Au3Al6", "space_group": "P-62m", "property": "electric field gradients and quadrupole couplings", "method": {"name": "r²SCAN", "program": "dft", "known_error": "These runs use's own PAW data, which differ from the ground state's."}, "notes": ["The gradients are for atoms at rest. Vzz is the tensor's principal value of largest size. A coupling is the size of eQVzz/h, for the isotope's tabulated quadrupole moment Q (Stone, IAEA, INDC(NDS)-0833, 2021). A site's number counts its element's sites in the structure's order.", "Spin–orbit coupling is left out, which can move the gradients at and beside Au. In our tests it moved some heavy elements' by next to nothing, and Bi's in Bi₂Se₃ by over half."], "caution": "Some of these results are doubtful; see the notes after them.", "structure": {"cell": {"a": 7.916, "c": 4.273}, "sites": [["La", "2c", "1/3", "2/3", 0], ["Au", "3g", 0.3664, 0, 0.5], ["Al", "3f", 0.191, 0, 0], ["Al", "3g", 0.6976, 0, 0.5]], "relaxed_in": "r²SCAN", "starting_structure": "a calculated one from the Alexandria database"}, "values": {"sites": {"La": {"Vzz_1e21_V_per_m2": -4.62, "asymmetry": 0.0, "isotope": "139La", "quadrupole_coupling_size_MHz": 23.0, "highest_NQR_line_MHz": 4.93}, "Au": {"Vzz_1e21_V_per_m2": -5.26, "asymmetry": 0.03, "Vzz_axis": "at right angles to c (towards a neighbouring Al)", "isotope": "197Au", "quadrupole_coupling_size_MHz": 69.6, "highest_NQR_line_MHz": 34.8}, "Al1": {"Vzz_1e21_V_per_m2": -2.01, "asymmetry": 0.82, "isotope": "27Al", "quadrupole_coupling_size_MHz": 7.12, "highest_NQR_line_MHz": 1.94}, "Al2": {"Vzz_1e21_V_per_m2": 2.49, "asymmetry": 0.65, "isotope": "27Al", "quadrupole_coupling_size_MHz": 8.83, "highest_NQR_line_MHz": 2.48}}}, "ground_state": {"method": "r²SCAN", "program": "dft", "energy_above_hull_meV_per_atom": 66, "magnetic_order": "none"}, "notes_on_the_results": {"notes": ["Among the atoms of Au, Vzz lies along 3 different directions.", "By Löwdin's projections in the DFT code, Au's d orbitals hold 9.52 electrons, and dxy + dx²−y² − (dxz + dyz)/2 − dz² is 0.00, with z along the axis of Vzz. These counts move charge from anions to cations, so they compare only between sites with like neighbours, and to about 0.03 electron. A positive imbalance makes Vzz more positive, but uneven p orbitals, which aren't counted, often outweigh it.", "The gradient at Au is less sure than the known error says. Those of linear gold(I) were 11 to 38% too small, and those of square-planar gold(III) up to 1.9 mm/s off, most of all where the measured one is near zero.", "At La, Al1 and Al2, a coarser mesh of k-points may change the gradient by up to a quarter, or by 0.04 × 10²¹ V/m² where it is small.", "Where the asymmetry is near 1, Vzz's sign and axis say little."]}, "run_times": {"this_property": ["r²SCAN single point with electric field gradients (11 atoms, 960 k-points): 30 s on 4 vCPUs (Intel Xeon).", "r²SCAN single point with electric field gradients on a coarser k-mesh as a check (11 atoms, 588 k-points): 18 s on 4 vCPUs (Intel Xeon).", "r²SCAN single point (11 atoms, 588 k-points): 29 s on 4 vCPUs (AMD EPYC).", "Together these used 5.1 vCPU-minutes."]}}